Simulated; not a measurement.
{"material": "amorphous Hf₉₀La₅Ta₅ oxide", "nominal_atomic_percent": {"Hf": 30.0, "La": 1.67, "O": 66.67, "Ta": 1.67}, "how_its_cells_were_made": "The learned potential PET-MAD-S 1.6 cooled 6 melts of about 100 atoms (starting temperature 4200 to 4400 K) at 92 to 97 K/ps, with its pressure corrected to DFT's, to 45% of their starting temperature, and then to 300 K in a few ps. VASP, in r²SCAN+rVV10 without spin, then relaxed each glass's atoms and volume at 0 K. Springs kept the hot anions from pairing. So fast a quench leaves more disorder than a real glass has, and the composition may really crystallise or unmix.", "cell": "Number 1 of 6. One cell's values scatter about the glass's.", "atoms_in_the_cell": {"Hf": 30, "La": 2, "O": 68, "Ta": 2}, "structure": {"method": "A learned potential's quench, last relaxed in r²SCAN+rVV10 by our DFT code.", "cubic_cell_side_angstrom": 11.002, "positions_angstrom": {"Hf": [[3.89, 7.82, 3.03], [6.72, 7.74, 8.47], [8.28, 3.82, 0.04], [3.21, 8.75, 7.79], [3.81, 1.4, 9.59], [1.77, 6.62, 10.45], [10.36, 0.93, 0.5], [9.27, 4.56, 3.8], [0.72, 3.69, 10.02], [4.93, 7.53, 10.99], [10.95, 8.98, 5.65], [1.11, 4.51, 2.46], [2.76, 10.66, 4.5], [10.3, 1.42, 4.35], [5.32, 0.71, 1.98], [9.27, 3.45, 7.08], [8.44, 9.87, 3.1], [4.53, 4.15, 0.3], [4.41, 3.36, 3.62], [0.7, 7.64, 2.92], [6.5, 5.46, 2.55], [4.8, 5.64, 6.18], [8.07, 10.85, 6.98], [2.28, 9.77, 0.03], [8.19, 7.13, 5.63], [2.36, 1.76, 1.48], [7.52, 10.18, 10.55], [6.95, 1.55, 4.63], [6.48, 2.46, 8.32], [10.29, 8.92, 8.99]], "La": [[0.9, 5.96, 7.1], [0.95, 0.68, 7.74]], "O": [[7.24, 8.62, 4.39], [1.12, 8.08, 0.89], [4.79, 7.32, 4.86], [9.83, 7.65, 6.73], [8.75, 0.14, 4.99], [7.94, 6.15, 3.89], [10.95, 3.33, 3.8], [5.66, 7.2, 1.92], [5.05, 2.12, 5.21], [8.59, 2.72, 4.38], [2.58, 1.32, 5.82], [3.34, 4.19, 5.61], [0.84, 9.91, 9.67], [10.86, 3.95, 8.06], [0.54, 2.71, 1.24], [8.29, 4.4, 2.08], [0.87, 7.37, 5.04], [2.48, 3.22, 3.02], [4.37, 2.5, 1.52], [2.73, 2.88, 10.73], [6.43, 4.77, 0.51], [6.75, 6.38, 6.77], [3.13, 8.1, 9.79], [7.63, 2.02, 6.66], [3.12, 10.6, 8.94], [3.44, 0.83, 3.07], [9.96, 10.21, 7.39], [5.93, 8.99, 9.96], [5.79, 6.42, 9.51], [4.85, 1.33, 7.79], [10.34, 1.9, 6.38], [5.2, 8.57, 7.37], [5.68, 4.81, 4.44], [9.55, 10.44, 10.42], [3.26, 6.75, 7.1], [9.31, 5.07, 5.88], [6.29, 10.9, 5.83], [8.08, 3.6, 8.82], [4.69, 9.64, 3.78], [6.2, 0.43, 0.32], [2.17, 9.0, 3.45], [3.7, 9.8, 6.03], [0.24, 1.7, 9.78], [5.28, 3.89, 7.32], [9.98, 4.52, 10.6], [8.37, 8.41, 9.39], [3.57, 0.38, 0.39], [10.04, 8.69, 3.76], [0.66, 10.87, 4.88], [2.32, 6.36, 2.9], [2.61, 2.43, 8.23], [6.83, 0.11, 3.18], [1.24, 5.09, 0.6], [7.39, 0.47, 8.75], [1.18, 0.09, 1.19], [7.53, 8.89, 6.77], [1.87, 5.13, 9.1], [6.16, 2.44, 2.99], [0.34, 7.23, 9.1], [9.78, 0.45, 2.58], [3.67, 5.95, 0.07], [10.66, 5.85, 2.97], [4.58, 4.84, 2.25], [8.66, 1.97, 0.36], [1.35, 9.11, 7.11], [7.93, 9.33, 1.32], [3.78, 8.78, 1.21], [5.36, 2.75, 9.97]], "Ta": [[5.62, 9.15, 5.48], [3.75, 2.56, 6.64]]}}, "density": {"method": "The volume that VASP's r²SCAN+rVV10 gave after the learned potential's quench.", "known_error": "It was 4% from the measured density (root mean square) in 45 oxide glasses and dense films.", "g_per_cm3": 8.83}, "thermal_conductivity": {"method": "Calculated by the harmonic theory of Allen and Feldman, in r²SCAN+rVV10 without spin, by our plane-wave PAW DFT code. That relaxed the cell's atoms again at its volume, to 0.003 eV/Å, and found its force constants by perturbation theory, at 500 eV and Γ. They were interpolated to 4×4×4 wavevectors, with the long-ranged forces of the Born charges. A mode's diffusivity sums its couplings to the others by the heat flux, and we gave that sum's delta function a Gaussian's standard deviation of 1.1 meV, which is four spacings of the lower half of the modes. The modes have Bose–Einstein statistics, and the structure is frozen at every temperature. Anharmonicity, the long free paths of sound waves, any electrons' heat and a film's interfaces are left out.", "known_error": "It usually reads low, and it failed its check on films. For about 55 bulk oxide glasses at room temperature, it gave a median 0.8 of the measured value, and 0.65 to 1.1 for eight in ten. About a quarter of those were measured as diffusivities, which we multiplied by our own heat capacities. For 19 oxide and nitride films the median was 0.8 too, but that range was 0.5 to 1.6, and it predicted the changes between one laboratory's films no better than assuming none. In–Zn and In–Ga–Zn oxides read 0.45 to 0.75, and no oxide of Hf or Zr could be checked. Other temperatures are nearly unchecked, and the cold values can be much lower still, as Si₃N₄'s was at 100 K.", "at_300_k_w_per_m_k": 0.775, "along_x_y_and_z_at_300_k_w_per_m_k": [0.76, 0.736, 0.828], "by_temperature_w_per_m_k": {"100 K": 0.383, "150 K": 0.527, "200 K": 0.637, "250 K": 0.717, "300 K": 0.775, "400 K": 0.846, "500 K": 0.886, "600 K": 0.91}}, "dielectric_response": {"method": "Perturbation theory in r²SCAN+rVV10 by our DFT code, on a shifted 2×2×2 mesh, with the ions' part from the harmonic modes at Γ. One soft mode can dominate that part in a cell.", "known_error": "These weren't themselves checked against measurements. In 356 oxide cells both constants were a median 2% above those of a method in VASP, whose static constant erred by about 25% against measured oxides. That one was 1.6 to 1.8 times too high for five of nine films with much La or Zr, and only 0.4 to 0.6 of the four highest measured constants, those of Nb₂O₅, SrTa₂O₆, LaLuO₃ and a bismuth borate.", "electronic_dielectric_constant": 4.23, "static_dielectric_constant": 19.3, "mean_born_charges_e": {"Hf": 4.97, "La": 4.22, "O": -2.49, "Ta": 5.87}}, "run_times": ["r²SCAN+rVV10 relaxation, perturbation theory with a field and Allen–Feldman sums in our DFT code (102 atoms): 933 s on 16 vCPUs (AMD EPYC)."]}